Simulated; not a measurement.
{"formula": "TlBi2O4Br", "space_group": "P4/mmm", "property": "band gap under pressure", "method": {"name": "r²SCAN, from cells of slightly less and more volume with the shape and atoms relaxed, at 0 K", "program": "our DFT code", "known_error": "In our tests of r²SCAN on nine mostly stiff crystals without moments, the gap's dE/d ln V was on average 1.0 eV from the measured one and its dE/dP 7 meV per GPa, though a soft crystal's error per GPa can be many times that."}, "notes": ["The slopes leave out spin–orbit coupling, which can change them.", "The remaining notes are on the crystal's structure and ground state.", "The gap in r²SCAN is typically 20 to 30% too narrow, by our tests.", "With spin–orbit coupling a gap in r²SCAN is usually too narrow, so it needn't be nearer the real one than the gap without."], "values": {"gap_slope_with_pressure_meV_per_GPa": -36.1, "gap_slope_with_log_volume_eV": 2.35, "least_direct_gap_slope_with_log_volume_eV": 1.47, "hydrostatic_bulk_modulus_GPa": 65.1}, "structure": {"cell": {"a": 3.88, "c": 9.307}, "sites": [["Tl", "1a", 0, 0, 0], ["Bi", "2h", 0.5, 0.5, 0.2678], ["Br", "1b", 0, 0, 0.5], ["O", "4i", 0, 0.5, 0.1498]], "relaxed_in": "r²SCAN", "starting_structure": "a calculated one, made by putting other elements into a structure from the Materials Project or the Crystallography Open Database and relaxing it with the learned potential PET-OMat"}, "ground_state": {"method": "r²SCAN", "program": "our DFT code", "energy_above_hull_meV_per_atom": 0, "band_gap_eV": 1.77, "band_gap_with_spin_orbit_eV": 1.59, "magnetic_order": "none"}, "repeats": [{"of": "a calculation under pressure", "report": ["This is VASP's calculation of the response to pressure, in r²SCAN, after the crystal was relaxed again.", "Under pressure: with 2% less and more volume (steps of 0.02 in ln V), and the shape and atoms relaxed, the pressure changes by +1.36 and −1.23 GPa, which is a bulk modulus of 64.7 GPa.", "The r²SCAN gap changes by −49 meV when squeezed and by +45 meV when stretched, so dE/d ln V is 2.36 eV and dE/dP is −36.4 meV per GPa.", "The least direct gap changes by −33 meV when squeezed and by +27 meV when stretched, so its dE/d ln V is 1.49 eV and its dE/dP is −23.0 meV per GPa.", "To allow for noise, this repeat takes a kink 1.5 times as large as a first run would. It may leave a strained cell's shape less fully relaxed, and doesn't refine its search for the band edges."], "run_times": {"this_calculation": ["The learned potential PET-OMat, finite-difference Hessian to precondition DFT's relaxation, 4 runs (8 atoms): 6 to 7 s each on 4 vCPUs (Intel Xeon), summing to 25 s."]}}], "notes_on_the_results": {"notes": ["With 2% less and more volume (steps of 0.02 in ln V), and the shape and atoms relaxed, the pressure changes by +1.37 and −1.24 GPa, which is a bulk modulus of 65.1 GPa. Each 1% of volume changes a by 0.18% and c by 0.65%.", "The r²SCAN gap changes by −49 meV when squeezed and by +45 meV when stretched, so dE/d ln V is 2.35 eV and dE/dP is −36.1 meV per GPa.", "The least direct gap changes by −32 meV when squeezed and by +26 meV when stretched, so its dE/d ln V is 1.47 eV and its dE/dP is −22.5 meV per GPa."]}, "run_times": {"this_property": ["Our DFT code, r²SCAN relaxation in a fixed cell, 5 runs (8 atoms, 256 k-points): from 8 s (1 step) to 23 s (4 steps) on 4 vCPUs (Intel Xeon), summing to 73 s.", "Our DFT code, r²SCAN single point with band energies, 3 runs (8 atoms, bands at 25 k-points): from 8 s (72 k-points) to 8 s (64 k-points) on 4 vCPUs (Intel Xeon), summing to 24 s.", "Together these used 6.5 vCPU-minutes."]}}